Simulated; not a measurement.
{"formula": "Pb2Ti4O9F2", "space_group": "C2/m", "property": "large polarons", "method": {"name": "r²SCAN, by Fröhlich's model and Feynman's solution of it, from the band masses, the Born charges and the vibrations at Γ", "program": "dft", "known_error": "In our tests on six simple semiconductors and halides, the electrons' coupling lay within 20% of the value that follows from measurements in five (listed by Devreese, arXiv:cond-mat/0004497) and was half of it in CuCl (whose measured phonon we took from memory), and holes, edges of d or f bands and compounds of Pb, Bi or Po weren't tested."}, "notes": ["Spin–orbit coupling is left out. Where an edge is made of the levels of Pb, other than s levels, it can change that carrier's mass severalfold, and the other values change with the mass.", "Masses are in electron masses, at the polar phonons' energy from each band edge, and α is the Fröhlich coupling. The model leaves out short-range forces, which can trap a carrier whatever its α.", "Here k is in the reciprocal vectors of the cell that is given.", "The remaining notes are on the crystal's structure and ground state.", "The gap in r²SCAN is typically 20 to 30% too narrow, by our tests."], "values": {"electron_frohlich_coupling": 4.39, "electron_polaron_binding_meV": 320, "electron_polaron_mass_m_e": null, "hole_frohlich_coupling": 4.6, "hole_polaron_binding_meV": 338, "hole_polaron_mass_m_e": null, "mean_longitudinal_polar_phonon_meV": 69}, "structure": {"cell": {"a": 14.771, "b": 3.819, "c": 10.272, "beta": 133.09}, "sites": [["Pb", "4i", 0.4166, 0, 0.1605], ["Ti", "4i", 0.1214, 0, 0.5469], ["Ti", "4i", 0.16, 0, 0.2255], ["O", "2a", 0, 0, 0], ["O", "4i", 0.0617, 0, 0.6632], ["O", "4i", 0.1202, 0, 0.3527], ["O", "4i", 0.3021, 0, 0.758], ["O", "4i", 0.3517, 0, 0.4293], ["F", "4i", 0.2147, 0, 0.064]], "relaxed_in": "r²SCAN", "starting_structure": "a calculated one from the Materials Project"}, "ground_state": {"method": "r²SCAN", "program": "dft", "energy_above_hull_meV_per_atom": 0, "magnetic_order": "none"}, "notes_on_the_results": {"notes": ["ε∞ is 5.43 and ε₀ is 63.8, and 1/ε∞ − 1/ε₀, as a mean over directions, is 0.167. The longitudinal polar modes that screen most lie between 30 and 100 meV. One mean stands for them only roughly.", "Electrons, at the zone-boundary point k = (0, 0, 0.5): the conductivity mass is 2.4, and α uses ⟨√m⟩² = 3.2. Summed over the polar modes, α is 4.39, and with a mean phonon of 68 meV the length √(ħ/2mω) is 4.2 Å. The polaron is bound by 320 meV, and its mass is 13. With the band's anisotropy, the coupling adds to the polaron's mass, to first order, as α = 6.66 would in a round band. By direction and band, the masses run from about 0.77 to 22 or more, so one mass stands for them only roughly. The polaron's mass counts as no value, since at so strong a coupling it rises steeply with any error in α, and the carrier may trap itself. Many carriers would lie further from the edge than the band was followed, so the conductivity mass and the polaron's mass are rough.", "Holes, at the zone-boundary point k = (0.5, 0.5, −0.5): the conductivity mass is 2.5, and α uses ⟨√m⟩² = 3.5. Summed over the polar modes, α is 4.60, and with a mean phonon of 69 meV the length √(ħ/2mω) is 4.0 Å. The polaron is bound by 338 meV, and its mass is 18. With the band's anisotropy, the coupling adds to the polaron's mass, to first order, as α = 6.61 would in a round band. By direction and band, the masses run from about 1.2 to 97 or more, so one mass stands for them only roughly. The polaron's mass counts as no value, since at so strong a coupling it rises steeply with any error in α, and the carrier may trap itself.", "Each band within 0.12 eV of an edge is calculated out to 0.4 Å⁻¹ from it, and interpolated smoothly between the calculated directions. The conductivity mass is from the carriers' mean squared speed in those bands, by Boltzmann's weights. Their kT is set to two fifths of the phonons' energy, so that a parabolic band's current would be carried at that energy.", "For the coupling and the range of masses, a band is taken as a parabola in each direction, which understates α and the polaron's mass where it flattens further out. Where it doesn't reach the phonons' energy, the parabola is fitted where it comes nearest to that, and is rough. In the coupling, a split-off band counts by its Boltzmann factor at 300 K, or is left out if it's over 0.04 eV away and flat in some direction. A polaron's mass is the conductivity mass times the factor that Feynman's whole solution gives for the ellipsoid that best fits its band."]}, "run_times": {"this_property": ["r²SCAN DFPT Γ-point phonons, permittivity and Born charges with their ground state (17 atoms, 48 k-points, further k-points of its own for the field's response): 31 s on 16 vCPUs (AMD EPYC).", "r²SCAN DFPT Γ-point phonons with their ground state (17 atoms, 180 k-points): 67 s on 16 vCPUs (AMD EPYC).", "r²SCAN single point with band energies, 2 runs (17 atoms, 48 k-points): 10 s (bands at 105 k-points) and 12 s (bands at 189 k-points) on 16 vCPUs (AMD EPYC).", "Together these used 32 vCPU-minutes."]}}